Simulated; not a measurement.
{"formula": "BaSrHgSn", "space_group": "F-43m", "property": "band gap", "method": {"name": "HSE06, without phonons or spin–orbit coupling, but for the values that name the coupling", "program": "dft", "known_error": "In our tests on 27 semiconductors to which it gave under 1 eV, HSE06 missed the measured gap by 0.2 eV on average."}, "notes": ["HSE06's band edges were sought on its k-mesh, at points where the ground state's bands lie at or near their edges, and where its own levels pointed to a narrower gap. So a place that symmetry doesn't fix is usually taken from those bands, and is only rough.", "The change that spin–orbit coupling makes to the gap is from HSE06 made self-consistent with it.", "The gap with the coupling is the one to compare with measurement.", "In our tests on 16 gaps under 4 eV, HSE06 with the coupling was 0.2 eV narrower than measured on average, and it can be 1 eV narrower in an ionic crystal.", "Coordinates of k are in the reciprocal axes of the conventional cell.", "The remaining notes are on the crystal's structure and ground state.", "The ground state's two gaps alone don't show whether spin–orbit coupling has inverted the bands."], "caution": "Some of these results are doubtful; see the notes after them.", "values": {"band_gap_eV": 0.39, "gap_type": "indirect", "valence_top_at": "near k = (0.37, 0.37, 0.37)", "conduction_bottom_at": "near k = (0.4, 0, 0)", "least_direct_gap_eV": 0.7, "least_direct_gap_at": "L", "band_gap_with_spin_orbit_eV": 0.22, "least_direct_gap_with_spin_orbit_eV": 0.27}, "structure": {"cell": {"a": 8.257}, "sites": [["Ba", "4a", 0, 0, 0], ["Sr", "4b", 0.5, 0.5, 0.5], ["Hg", "4c", 0.25, 0.25, 0.25], ["Sn", "4d", 0.75, 0.75, 0.75]], "relaxed_in": "r²SCAN", "starting_structure": "a calculated one from the Alexandria database"}, "ground_state": {"method": "r²SCAN", "program": "dft", "energy_above_hull_meV_per_atom": 6, "band_gap_eV": 0.32, "band_gap_with_spin_orbit_eV": 0.16, "magnetic_order": "none"}, "notes_on_the_results": {"notes": ["In so narrow a gap the coupling may have inverted the bands, which this calculation doesn't check."]}, "run_times": {"this_property": ["HSE06 single point with band energies (4 atoms, 5×5×5 k-mesh, bands at 4 k-points): 21 s on 16 vCPUs (Intel Xeon).", "HSE06+SOC single point with band energies, 5 runs (4 atoms, 5×5×5 k-mesh): from 82 s (bands at 4 k-points) to 4.5 min (bands at 15 k-points) on 16 vCPUs, summing to 11 min.", "Together these used 2.9 vCPU-hours."]}}